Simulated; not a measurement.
{"formula": "SnF4", "space_group": "I4_1/amd", "property": "Bader charges", "method": {"name": "r²SCAN, with Bader's analysis of the density", "program": "our DFT code", "known_error": "In our tests on over 100 crystals, our DFT code's and VASP's mean charges of an element differed by 0.01 e in the median, and by about 0.3 e at most, in perchlorates, where our DFT code's match a calculation with all the electrons."}, "notes": ["A Bader charge is not an oxidation state: in a salt it's usually smaller, and in an alloy it also counts how the atoms share the space.", "Our own script averages the atoms' charges, and gives any maximum of the density on a bond between two like atoms of a non-metal or metalloid to those atoms.", "The values leave out spin–orbit coupling.", "The remaining notes are on the crystal's structure and ground state.", "The gap of a halide in r²SCAN is typically 25 to 35% too narrow, by our tests."], "values": {"mean_charges_e": {"Sn": 2.85, "F": -0.71}, "mean_basin_volumes_Å3": {"Sn": 8.8, "F": 12.5}}, "structure": {"origin_choice": 2, "cell": {"a": 6.36, "c": 5.83}, "sites": [["Sn", "4a", 0, 0.75, 0.125], ["F", "16h", 0, 0.0574, 0.1915]], "relaxed_in": "r²SCAN", "starting_structure": "a calculated one from the Open Quantum Materials Database"}, "ground_state": {"method": "r²SCAN", "program": "our DFT code", "energy_above_hull_meV_per_atom": 7, "magnetic_order": "none"}, "notes_on_the_results": {"notes": ["The remaining notes are on the crystal's structure and ground state.", "The crystal lies 7 meV per atom above another structure of this formula, a measured one (COD 1528582) in space group I4/mmm."]}, "run_times": {"this_property": ["Our DFT code, r²SCAN single point with Bader charges (10 atoms, 7×7×7 k-mesh): 8 s on 4 vCPUs (AMD EPYC)."]}}